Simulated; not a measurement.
{"formula": "RbLiThSe3", "space_group": "Cmcm", "property": "spin–orbit splittings at the band edges", "method": {"name": "r²SCAN with spin–orbit coupling", "program": "dft", "known_error": "In our tests on 11 semiconductors with no atom heavier than tellurium, r²SCAN's split-off energies were typically 5% under the measured ones (in Carrier and Wei, arXiv:cond-mat/0403409), while its gaps are usually too narrow, and its spin splittings have had only one test against measurement (Sakano et al., arXiv:1205.3005)."}, "notes": ["The bands, and so the gap, were made self-consistent with spin–orbit coupling, with no atom moved.", "The crystal has an inversion, which with time reversal keeps every level twofold, so no band's spins are split.", "Coordinates of k are in the reciprocal axes of the conventional cell.", "The remaining notes are on the crystal's structure and ground state.", "The gap in r²SCAN+rVV10 is typically 20 to 30% too narrow, by our tests."], "structure": {"cell": {"a": 4.328, "b": 14.543, "c": 11.193}, "sites": [["Rb", "4c", 0, 0.2586, 0.25], ["Li", "4c", 0, 0.5387, 0.25], ["Th", "4a", 0, 0, 0], ["Se", "4c", 0, 0.9439, 0.25], ["Se", "8f", 0, 0.3728, 0.5555]], "relaxed_in": "r²SCAN+rVV10", "starting_structure": "a calculated one from the Open Quantum Materials Database"}, "values": {"r²SCAN_gap_without_the_coupling_eV": 2.84, "r²SCAN_gap_with_the_coupling_eV": 2.79, "valence_top_at": "near k = (0, 0, 0.42)", "conduction_bottom_at": "zone-boundary point k = (0, 1, 0)", "valence_spin_splitting_meV": 0, "valence_spin_splitting_coefficient_α_eV_Å": 0, "conduction_spin_splitting_meV": 0, "conduction_spin_splitting_coefficient_α_eV_Å": 0}, "ground_state": {"method": "r²SCAN+rVV10", "program": "dft", "energy_above_hull_meV_per_atom": 0, "magnetic_order": "none"}, "notes_on_the_results": {"notes": ["Without the coupling, neither edge is a threefold level that lies clear of the other bands, so no split-off energy is given."]}, "run_times": {"this_property": ["r²SCAN single point, 2 runs (12 atoms): 12 s (24 k-points) and 29 s (120 k-points) on 4 vCPUs (Intel Xeon).", "r²SCAN single point with band energies (12 atoms, 24 k-points, bands at 52 k-points): 6 s on 16 vCPUs (AMD EPYC).", "r²SCAN single point with band energies, 2 runs (12 atoms, 24 k-points): 15 s (bands at 7 k-points) and 19 s (bands at 17 k-points) on 4 vCPUs (Intel Xeon).", "r²SCAN+SOC single point with band energies (12 atoms, 24 k-points, with a search for the band edges over many further k-points): 24 s on 16 vCPUs (Intel Xeon).", "Together these used 13 vCPU-minutes."]}}